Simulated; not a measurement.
{"formula": "Ce2BiO2", "space_group": "I4/mmm", "property": "magnetic ground state among collinear orders", "method": {"name": "r²SCAN", "program": "dft", "known_error": "On compounds of Ce, Yb and the actinides in our tests, it told rightly whether a magnet has a net moment or is an antiferromagnet in 29 of 41, and gave moments to 30 of 43 that have no magnetic order."}, "notes": ["The moments are spins alone, and a site's is that within a sphere whose radius is about 0.4 of its atom's shortest bond.", "The values with spin–orbit coupling rest on a further run, with no atom moved and the spins started along c. All the others leave it out.", "The polarisation is averaged over about 0.1 eV.", "r²SCAN leaves the 4f electron of trivalent Ce at the Fermi level, which can make an insulator a metal. A partly filled 4f shell has several states in r²SCAN, and a calculation can end in one that is up to 0.1 eV per atom above the lowest.", "Without a U, r²SCAN can turn an insulating oxide or halide with moments into a metal.", "r²SCAN can give a metal moments that are too large, or that the real one lacks, and can choose the wrong order.", "The moment on Ce is the spin alone, without the orbital moment, which opposes the spin and is usually larger."], "caution": "Some of these results are doubtful; see the notes after them.", "structure": {"cell": {"a": 4.021, "c": 13.542}, "sites": [["Ce", "4e", 0, 0, 0.3388], ["Bi", "2a", 0, 0, 0], ["O", "4d", 0, 0.5, 0.25]], "relaxed_in": "r²SCAN", "starting_structure": "a measured one from the Crystallography Open Database"}, "values": {"magnetic_order": "ferromagnetic", "kind_of_order_is_decided_in_this_method": false, "net_moment_μB_per_formula_unit": 1.7, "magnetisation_T": 0.18, "site_moments_μB": {"Ce": 0.79}, "spin_polarisation_at_fermi_level_percent": 82, "with_spin_orbit": {"sizes_of_spin_moments_μB": {"Ce": 0.76}, "net_spin_moment_μB_per_formula_unit": 1.56}, "without_it_on_the_same_k_points": {"sizes_of_spin_moments_μB": {"Ce": 0.77}, "net_spin_moment_μB_per_formula_unit": 1.57}, "list_of_orders_from_another_structure_or_filling": [{"order": "spins opposed in half of the Ce–Ce pairs at 3.72 Å, half at 4.02 Å and none at 4.21 Å", "energy_meV_per_magnetic_atom": -15.8}, {"order": "spins opposed in half of the Ce–Ce pairs at 3.72 Å, half at 4.02 Å and all at 4.21 Å", "energy_meV_per_magnetic_atom": -7.0}, {"order": "parallel spins", "energy_meV_per_magnetic_atom": 0}, {"order": "spins opposed in none of the Ce–Ce pairs at 3.72 Å, none at 4.02 Å and all at 4.21 Å", "energy_meV_per_magnetic_atom": 3.5}, {"order": "spins opposed in all of the Ce–Ce pairs at 3.72 Å, none at 4.02 Å and none at 4.21 Å", "energy_meV_per_magnetic_atom": 5.8}]}, "ground_state": {"method": "r²SCAN", "program": "dft", "energy_above_hull_meV_per_atom": 0}, "notes_on_the_results": {"notes": ["By their coarse meshes of k-points, the list's energies can be several meV off.", "The runs in the list of orders had another structure, spin state or filling of the orbitals than the ground state, so their energies don't measure the coupling of its spins.", "The magnetic order is undecided, since an order that lay near or below parallel spins in rougher runs has no final run on this structure. The values are for the lowest that has one.", "This is the lowest state found from 13 collinear starts. The list's distances and energies, per Ce, are from rougher runs with fewer k-points, on the structure to which parallel spins first relaxed. With the two compared states relaxed and with the full k-points, the best other state lies 4.9 meV per Ce higher. The list leaves out further states, from +8.5 up.", "Parallel spins gain 32 meV per Ce on leaving the crystal's symmetry, under which the electrons share a degenerate level's orbitals equally. That comes from filling some of those orbitals rather than others, together with the distortion, and mostly from the filling if the atoms hardly move.", "Spin–orbit coupling, which the search of orders leaves out, splits an f shell's levels by itself, so the real crystal may gain nothing by distorting.", "A distortion to a lower symmetry strains the crystal by up to 0.6% and shifts atoms by up to 0.03 Å, which is averaged out in the structure that is given. Before that averaging, Ce has 4 O (1 at 2.33, 2 at 2.34 and 1 at 2.36 Å).", "Another order, which lay 7.0 meV per Ce below parallel spins in the rougher runs, has no final run on this state's structure. So their lead may be smaller."]}}